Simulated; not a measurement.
{"step": "NiO(acac)* → NiO* + acac*", "abbreviations": {"acac": "acetylacetonate, C5H7O2"}, "face": "Ni(111)", "about": "Part of a network of reactions for the thermal atomic layer deposition of Ni on itself. The slab was cut from the crystal at rev-vdW-DF2's lattice (a = 3.497 Å), and is 6.1 Å thick, with its lowest 50% of atoms held. It's a magnet in rev-vdW-DF2, with up to 0.7 μB on an atom, and the learned potentials that proposed its structures take no spin. In rev-vdW-DF2's tests of this slab with Cl, CO and an adatom, a finer k-mesh than the energies' moved an energy of adsorption by up to 0.01 eV (0.8%), a wider cell (where the site was the same) by 0.007 eV (0.4%), and more held layers by 0.01 eV (0.6%), where the percentages are of those energies' mean size. r²SCAN+rVV10 makes the clean slab a stronger magnet than rev-vdW-DF2 does (0.81 μB an atom against 0.65), and can stand apart on it: counted from CH₄ and H₂, it puts a C atom 0.48 eV higher, against at most 0.13 on the pure metals without spin.", "method": "Plane-wave PAW DFT in our DFT code. rev-vdW-DF2 made the structures and vibrations, from starts that learned potentials proposed, and r²SCAN+rVV10, optB88-vdW and RPBE are single points on those structures. optB88-vdW is close kin to rev-vdW-DF2, so their agreement shows little, and RPBE has no dispersion, so it binds large fragments too weakly. A star marks what is adsorbed. Each fragment is alone in its cell on a clean face, where a film that grows is crowded and rough. Energies are electronic, with no zero-point energy unless they say so. The slab is Ni64, with its lowest 32 atoms held, in a cell of 0.85 nm² by 22.5 Å, with a dipole correction. Its k-mesh is 2×2 shifted for structures and 3×3 shifted for energies, which are extrapolated from a Gaussian smearing of 0.2 eV. Each energy had a search for lower electronic states. rev-vdW-DF2's also tested for a magnet, and the other methods have spin only where it found one. Wavenumbers are with the slab held still, so by the reduced mass the stretch of a bond to one of its atoms is too low, by up to about half where that atom is much the lighter. Reactants and products are each at their lowest found, and apart, from runs that aren't among those timed here. Atoms count as bonded within 1.22 times the sum of their covalent radii plus 0.1 Å, and hollows of different stacking aren't told apart.", "search": "The learned potential PET-MAD began 32 scans, and refined the lowest, which it also tried at 24 other places. Another learned potential climbed from 32 copies of the lowest tops. DFT tried 1 of the lowest paths, and a lower one may exist. Moves between sites and conformers are taken to be faster than the step. One calculator jumped between all these structures, which is the likely cause of any warning on its trajectory's energy.", "known_errors": ["Against 15 barriers of small molecules on Ru, Rh, Ir and NiAl, derived from measurements (three are those of functionals that match molecular beams, one of them RPBE), the mean absolute error was 0.41 eV (46% of the mean size) in rev-vdW-DF2, 0.50 (55%) in r²SCAN+rVV10, 0.35 (39%) in optB88-vdW and 0.16 (18%) in RPBE. On average rev-vdW-DF2 put the 7 from the gas 0.56 eV (77%) too low, the 5 splittings on the surface 0.29 eV (31%) too low and the 3 recombinations 0.28 eV (22%) too high. In rev-vdW-DF2, 29 differences between them of over 0.2 eV (0.87 on average) were 58% off, and 86% had the right sign. So rev-vdW-DF2 missed our pass mark (0.2 eV and 25%, with differences under 50% off and 85% right in sign). RPBE met it. Trends between faces are barely tested. No measured case had a halogen, a precursor or a large ligand, or was on Mo or a silicide.", "In all 26 whole reactions that were checked against tabulated enthalpies (of metal halides, carbonyls and RuO₄), all four methods put the way from the gaseous precursor to the film too far uphill, by a mean 1.6 to 1.9 eV a molecule (47% to 57% of the mean size). Their spread doesn't show this error, and how it's shared among the steps is unknown.", "A random 162 steps were searched again on PET-MAD alone, about three times as hard and from another seed. In rev-vdW-DF2 its top was over 0.1 eV lower (about 14% of a typical barrier) in 24, and that much higher in 11. Only 10 of the lower ones were converged saddles that lead to the products, and those were at most 0.5 eV lower.", "As a test of the program alone, VASP made r²SCAN+rVV10 single points on the same structures for 1099 steps of smaller fragments without spin. Its barriers differed from our DFT code's by a mean 0.004 eV (0.6% of their mean size), and by at most 0.03."], "outcome": "The top is a saddle that was converged on DFT's forces, with a negative curvature along its mode. DFT relaxations from its two sides gave the structures before and after it. Those could stop at 0.05 eV/Å, so either may be a shelf and no true minimum. It's the highest point of a path of several stages, not all of which DFT followed.", "top_above_the_reactants_eV": {"rev-vdW-DF2": 0.8, "r²SCAN+rVV10": 0.71, "optB88-vdW": 0.86, "RPBE": 1.07, "range": "0.36 eV, 42% of their mean size (0.15 eV without RPBE)"}, "reaction_energy_eV": {"rev-vdW-DF2": 0.63, "r²SCAN+rVV10": 0.57, "optB88-vdW": 0.71, "RPBE": 0.8, "range": "0.23 eV, 34% of their mean size (0.14 eV without RPBE)", "signs": "agree"}, "rates": {"about": "By transition-state theory, at kT/h over the highest in free energy of the top and the two sides, with no tunnelling, diffusion or count of equivalent paths. Where two fragments meet, a constant is per site, and is to be multiplied by both coverages. The adsorbate's atoms vibrate harmonically on a rigid slab, with imaginary modes and those under 50 cm⁻¹ raised to that, which understates the entropy of what is loosely bound.", "°C": [200, 300, 400], "forward": {"rev-vdW-DF2_zero_point_change_to_the_top_eV": -0.03, "rev-vdW-DF2_prefactor_over_the_top_at_300_°C_per_s": "1.3e+12", "log10_rate_constant_per_s": {"rev-vdW-DF2": [4.0, 5.4, 6.4], "r²SCAN+rVV10": [4.9, 6.2, 7.1], "optB88-vdW": [3.3, 4.9, 6.0], "RPBE": [1.1, 3.0, 4.4], "range": [3.8, 3.2, 2.7], "range_without_RPBE": [1.6, 1.3, 1.1]}}, "backward": {"rev-vdW-DF2_zero_point_change_to_the_top_eV": -0.01, "rev-vdW-DF2_prefactor_over_the_top_at_300_°C_per_s": "2.8e+12", "log10_rate_constant_per_s": {"rev-vdW-DF2": [10.8, 11.1, 11.3], "r²SCAN+rVV10": [11.1, 11.3, 11.5], "optB88-vdW": [11.0, 11.3, 11.5], "RPBE": [9.8, 10.2, 10.6], "range": [1.3, 1.1, 0.9], "range_without_RPBE": [0.3, 0.2, 0.2]}}}, "in_rev-vdW-DF2": {"apart": {"NiO(acac)*": "Ni to 3 Ni; C to 1 Ni (×2); O to 1 Ni; O to 3 Ni", "NiO*": "Ni to 3 Ni; O to 3 Ni", "acac*": "C to 1 Ni (×2); O to 2 Ni (×2); C to 2 Ni"}, "along_the_path": {"before": {"eV_against_the_top_on_the_structures_mesh": -0.45, "parting_Ni1–O15_Å": 1.89, "bonded": "Ni to 3 Ni; C to 1 Ni (×2); O to 1 Ni (×2); C to 2 Ni; O to 2 Ni"}, "top": {"eV_against_the_top_on_the_structures_mesh": 0.0, "parting_Ni1–O15_Å": 2.77, "bonded": "Ni to 4 Ni; C to 1 Ni (×2); O to 2 Ni (×2); C to 2 Ni; O to 3 Ni"}, "after": {"eV_against_the_top_on_the_structures_mesh": -0.05, "parting_Ni1–O15_Å": 3.57, "bonded": "Ni to 3 Ni; C to 1 Ni (×2); O to 2 Ni (×2); C to 2 Ni; O to 3 Ni"}}, "at_the_top": {"bonds_to_the_slab_Å": {"Ni1–Ni(s)": [2.29, 2.36, 2.66, 2.67], "C6–Ni(s)": [2.0], "O7–Ni(s)": [1.98, 2.14], "C8–Ni(s)": [2.21, 2.24], "C10–Ni(s)": [2.01], "O15–Ni(s)": [1.99, 2.1], "O16–Ni(s)": [1.9, 1.93, 1.97]}, "own_bonds_Å": {"C2–C6": 1.51, "C6–O7": 1.35, "C6–C8": 1.46, "C8–C10": 1.46, "C10–C11": 1.51, "C10–O15": 1.36, "Ni1–O16": 1.84}, "bader_charge_e": -1.49, "bader_charges_e": {"Ni1": 0.44, "C2": 0.02, "C6": 0.52, "O7": -1.05, "C8": -0.14, "C10": 0.51, "C11": 0.02, "O15": -1.05, "O16": -0.93}, "work_function_eV": {"clean": 5.33, "with_it": 4.11}, "d_band_centre_of_the_bonded_atoms_when_clean_eV": -1.46, "moment_of_the_cell_μB": {"clean": 41.45, "with_it": 41.26}, "largest_move_of_a_slab_atom_Å": 0.25, "wavenumbers_cm-1": "38 87 107 118 129 160 183 190 210 214 226 252 274 289 326 365 378 397 457 461 468 546 613 809 825 890 940 976 989 993 1096 1177 1218 1225 1340 1345 1369 1403 1406 1415 1418 2905 2907 2965 2970 3018 3021 3037", "structure_Å": "Ni1 0.00 0.00 1.82; C2 -5.02 0.10 2.91; H3 -4.60 0.05 3.93; H4 -5.95 0.68 2.94; H5 -5.26 -0.93 2.59; C6 -4.01 0.72 1.99; O7 -2.93 -0.05 1.71; C8 -3.90 2.17 1.95; H9 -4.75 2.69 2.41; C10 -2.66 2.94 2.00; C11 -2.58 4.14 2.91; H12 -1.78 4.82 2.58; H13 -3.53 4.69 2.94; H14 -2.33 3.79 3.93; O15 -1.47 2.34 1.72; O16 0.44 -1.71 1.33; Ni(s) -0.79 -1.18 -0.06; Ni(s) -1.86 0.98 0.17; Ni(s) 1.75 -1.06 0.12; Ni(s) 0.57 1.12 -0.10; Ni(s) -4.53 1.10 0.10; Ni(s) -3.27 -1.10 0.07; Ni(s) -3.28 3.23 0.11; Ni(s) -0.74 3.22 0.09; Ni(s) 0.46 -3.24 0.09"}}, "doubts": ["Some of these results are doubtful; see the notes after them."], "notes_on_the_results": {"doubts": ["On a rigid slab the saddle has no imaginary mode, so its lowest one is left out of the rates."]}, "run_times": ["a search for a fragment's poses with the learned potential PET-MAD (80 atoms): 1,100 s on 16 vCPUs (Intel Xeon).", "a search for a step's saddles with the learned potential PET-MAD (80 atoms): 2,248 s on 16 vCPUs (Intel Xeon).", "rev-vdW-DF2 search for a saddle and its ends in our DFT code, with the learned potential PET-MAD choosing the steps (80 atoms): 1,127 s on 16 vCPUs (AMD EPYC).", "rev-vdW-DF2 relaxation of a slab in our DFT code (64 atoms): 78 s on 16 vCPUs (AMD EPYC).", "rev-vdW-DF2 single point on a slab in our DFT code, with a search for lower electronic states, 3 runs (64 to 80 atoms): 145 to 169 s each on 16 vCPUs (AMD EPYC, Intel Xeon).", "r²SCAN+rVV10 single point on a slab in our DFT code, with a search for lower electronic states, 2 runs (64 to 80 atoms): 550 to 822 s each on 16 vCPUs (Intel Xeon).", "optB88-vdW single point on a slab in our DFT code, with a search for lower electronic states, 2 runs (64 to 80 atoms): 158 to 332 s each on 16 vCPUs (AMD EPYC, Intel Xeon).", "RPBE single point on a slab in our DFT code, with a search for lower electronic states, 2 runs (64 to 80 atoms): 316 to 430 s each on 16 vCPUs (Intel Xeon).", "searches for saddles and their ends with a learned potential, and not DFT (80 atoms): 21 s on one shared H100.", "rev-vdW-DF2 force constants of an adsorbate by finite differences in our DFT code, 3 runs (80 atoms): 553 to 1,558 s each on 16 vCPUs (AMD EPYC, Intel Xeon)."]}